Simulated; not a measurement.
{"property": "binding of a point defect to a dislocation", "host": "SiC", "host_structure": "4H", "dislocation": "basal 90° Shockley partial", "burgers_vector": "1/3⟨1-100⟩, 1.78 Å long", "line": "⟨11-20⟩", "glide_plane": "(0001)", "core": "C core", "form": "glide set, with the single-period reconstruction, which in r²SCAN lies 0.08 eV/Å above the lowest form found", "defect": "Si in place of C", "series": ["Substitutes for C, and its vacancy, at the basal 90° Shockley partial (C core; single period) in 4H-SiC, by defect", "Si in place of C at the dislocations of 4H-SiC, by dislocation"], "definition": "The defect's energy in the perfect crystal less that at its best place found at the core, each over the same cell without it, so that a positive value means attraction. The defect is defined by the atoms added and removed, and may take any shape. The main value has the Fermi level at the middle of each method's own gap, and on each side the charge that HSE06 makes stable there, among those found. The cores' own bands keep their filling.", "cell": "A periodic cell of 896 atoms, 12.3 Å long along the line, has two straight dislocations of opposite sign, joined by a ribbon of single Shockley stacking fault. Each lies 19 Å from the nearest other, and the cell was strained to cancel its mean stress, except along the line. The two cores are chemically unlike. One dislocation takes the defect.", "method": "Plane-wave PAW DFT in our DFT code, at 0 K, with no vibrations or spin–orbit coupling. Every run has a cutoff of 330 eV (the middle of its fade, and below the program's default for many elements) and Gaussian smearing of 0.01 eV. r²SCAN relaxed the structures, at its own lattice. The values in HSE06 and a dielectric-dependent r²SCAN hybrid (15.1% exact exchange, which is 1/ε∞ in r²SCAN) are single points on those. Each supercell's energy follows our DFT code's search for lower electronic states, magnetic ones included. The reference is a perfect supercell of 896 atoms with the same length along the line. Forces are under 0.02 eV/Å, at the k-point (¼, ¼, ¼). Charged cells have Kumagai and Oba's correction, with r²SCAN's static permittivity (a mean of 10.0), and the two cells are aligned by the potential at the atoms farthest from the cores. A charge counts only where our own test finds its carriers bound to the defect, and not spread through the cell or along a core. A carrier that only a hybrid's own relaxation would trap is missed.", "search": "At the core the learned potential PET-MAD made 57 relaxations, from unlike sites and from random leaps. At each charge of the main search another learned potential relaxed 34 starts. DFT relaxed 35 structures: the lowest of those and some sites picked for their strain or bonding, and at other charges its own lowest and some with a bond opened. The perfect crystal was searched likewise, with 10 in DFT.", "known_errors": "This kind of calculation missed its small check against measurements. In Si, r²SCAN binds neutral O 44% and neutral B 90% more strongly than measured, and neutral Au 53% more weakly, though measurements average over sites. A weaker check of sites, mostly against images of nitride alloys, passed with 9 of 10: in eight cases in GaN, AlN and diamond (four from one experiment) r²SCAN puts the solute on the observed side of the core, as its size alone would, and in GaN it picks the dislocation that gathers more Al, but not the one that gathers more Mg. Binding energies in other hosts, and the charge levels, are unchecked. In 15 repeats, a cell with 1.8 times the atoms changed r²SCAN's binding by 0.025 eV (3%) on average, and by up to 0.08 eV (20%) for a charged dopant in GaAs. In 5, a longer line changed it by 0.016 eV (1%) on average. In 29 random cases, two searches from different seeds, one twice as wide and neither with exchanges of atoms, gave main values within 0.05 eV in 25. For a vacancy and an interstitial in SiC they differed by 0.6 and 0.7 eV (19 and 66%). In 6 cases the energy at some charge differed by over 0.1 eV, so the other charges and the levels are less sure. On 67 bindings in 14 semiconductors, r²SCAN in VASP differed by 0.024 eV (2%) on average, and at most by 0.18 eV (43%), for Cu in InP. That leaves out five in which VASP ended in another spin state, and those in which it gave no value. In 58 tests of r²SCAN, PBEsol and RPBE on small cells, these settings gave forces within 0.5% of those at 600 eV with the default cores.", "doubts": ["Some of these results are doubtful; see the notes after them."], "charge": {"at_the_core": 0, "in_the_perfect_crystal": 0}, "binding_energy_eV": {"r²SCAN": 2.45, "HSE06": 2.41, "dielectric-dependent r²SCAN hybrid": 2.48}, "by_charge": {"+2": {"r²SCAN at the core": "2 C + 2 Si at 1.88–2.27 Å, 0.0 μB", "r²SCAN in the perfect crystal": "leaves holes in a band"}, "+1": {"r²SCAN at the core": "1 C + 3 Si at 1.86–2.29 Å, 1.0 μB", "r²SCAN in the perfect crystal": "4 Si at 2.16–2.21 Å, 1.0 μB", "binding_eV": {"r²SCAN": 2.96, "HSE06": 2.96}}, "0": {"r²SCAN in the perfect crystal": "4 Si at 2.15 Å, 0.0 μB", "binding_eV": {"r²SCAN": 2.45, "HSE06": 2.41}}, "−1": {"r²SCAN at the core": "2 C + 3 Si at 1.96–2.30 Å, 1.0 μB", "r²SCAN in the perfect crystal": "not calculated"}, "−2": {"r²SCAN in the perfect crystal": "leaves electrons in a band"}}, "charge_levels": {"about": "Transitions between the charges that count, in eV above the perfect crystal's valence edge, so with no shallow, hydrogen-like ones. HSE06 has only the charges that r²SCAN makes stable in or near its gap, at the core or in the crystal. The core's are given only within the window in which the clean core stays neutral, as judged by the clean array's bands and by opening a bond to trap two carriers.", "r²SCAN": {"crystal's_gap": 2.61, "in_the_perfect_crystal": {"+1/0": 0.07}, "window": [0.51, 2.07], "at_the_core": {"+1/0": 0.58, "−1/−2": 2.02}, "binding_eV_with_the_Fermi_level_at_the_window's_ends": [2.52, 3.01]}, "HSE06": {"crystal's_gap": 3.14, "in_the_perfect_crystal": {"+1/0": 0.29}, "window": [0.51, 2.61], "at_the_core": {"+2/+1": 0.58, "+1/0": 0.84, "−1/−2": 2.39}, "binding_eV_with_the_Fermi_level_at_the_window's_ends": [2.81, 3.0]}}, "by_place": {"about": "r²SCAN's binding at each unlike place that it relaxed, with the charge 0 there and in the perfect crystal. The crystal has hexagonal and cubic sites, and the reference is the lower, so a place of the other sort includes their difference.", "columns": ["x from the core's middle (Å)", "y", "the clean site's volume (% over the crystal's)", "nearest atoms", "binding (eV)"], "rows": [[0.6, -0.1, -7.6, "1 C + 3 Si at 1.88–2.24 Å", 2.45], [-0.7, 0.0, -6.0, "1 C + 3 Si at 1.88–2.24 Å", 2.44], [-0.4, -0.1, -6.0, "2 C + 3 Si at 1.94–2.42 Å", 2.16], [0.2, -0.1, -7.6, "2 C + 2 Si at 1.93–2.32 Å", 2.02], [-1.4, 2.5, 6.0, "4 Si at 2.17–2.20 Å", 1.25], [5.7, 10.2, 0.0, "4 Si at 2.15–2.16 Å", 0.21, "between the dislocations"]]}, "structures_in_r²SCAN": {"about": "Of the main states. Atoms are given in Å from the guest, with z along the line, and at the core y normal to (0001). The crystal's nearest neighbours are 1.89 Å apart. A Löwdin charge depends on its basis, and suits only a comparison of the two places.", "clean_core": {"period_ang": 3.08, "in_6.16_ang_of_line": {"rings_of_3_4_5_or_7_atoms": {"5": 2, "7": 6}, "atoms_without_their_four_usual_neighbours": {"C bonded to 1 C and 3 Si": 4}}, "shortest_and_longest_bonds_ang": {"Si–C": [1.82, 1.99], "C–C": [1.72, 1.72]}, "least_and_greatest_bond_angle_deg": [96, 134]}, "at_the_core": {"ang_from_the_core's_middle": 0.6, "side": "level with its middle", "clean_site's_Voronoi_volume_percent_over_the_crystal's": -7.6, "clean_site's_neighbours": {"C": 1, "Si": 3}, "electron's_potential_energy_at_the_clean_site_over_the_far_atoms'_eV": -0.7, "nearest_atoms": "1 C + 3 Si at 1.88–2.24 Å", "ang_off_its_site": 0.18, "host_atoms_that_moved_over_0.3_bonds": 0, "Lowdin_charge_e": 0.19, "moment_added_to_the_cell_muB": 0.0, "atoms": ["Si 0.00 0.00 0.00", "C -1.71 -0.05 0.79", "Si 1.09 0.77 1.65", "Si 0.59 -2.09 -0.35", "Si 1.08 0.79 -1.79", "Si -2.35 0.71 -0.73", "C -1.42 -0.09 -2.40", "Si -1.89 -1.91 1.02", "C -0.21 -2.61 1.22", "C 0.80 2.64 1.24", "C 0.16 -0.08 -3.10", "C 0.14 -0.08 3.17", "C 2.90 0.13 1.33", "Si -0.17 3.18 -0.40", "C -0.19 -2.67 -1.92", "C -2.06 2.60 -0.55", "Si -1.84 -1.92 -2.08", "C 0.81 2.67 -1.94"]}, "in_the_perfect_crystal": {"nearest_atoms": "4 Si at 2.15 Å", "ang_off_its_site": 0.02, "host_atoms_that_moved_over_0.3_bonds": 0, "Lowdin_charge_e": -0.21, "moment_added_to_the_cell_muB": 0.0, "relaxation_volume_from_the_cell's_pressure_ang3": 15.7, "atoms": ["Si 0.00 0.00 0.00", "Si -1.02 0.74 1.74", "Si -1.02 0.74 -1.74", "Si 0.00 -2.15 0.00", "Si 2.02 0.74 0.00", "C 0.91 -2.56 1.58", "C 0.91 -2.56 -1.58", "C 0.00 0.02 -3.15", "C 0.00 0.02 3.15", "C -1.83 -2.56 0.00", "Si 0.00 3.16 0.00", "C 2.74 0.02 -1.58", "C 2.74 0.02 1.58", "C -2.74 0.02 -1.58", "C -2.74 0.02 1.58", "C 1.82 2.61 0.00", "C -0.92 2.61 1.58", "C -0.92 2.61 -1.58"]}}, "notes_on_the_results": {"doubts": ["With the guest replaced by C again, the dislocation relaxed up to 0.37 eV below the clean cell in r²SCAN. In every method such a fall is taken off the binding of each state whose core has changed in that way, which the main one's hasn't. A state that is only about halfway there is unsure by the whole fall, and a level includes any difference between its two charges' falls."]}, "run_times": ["r²SCAN relaxation of the host alone in the dipole's cell, with a search for lower electronic states, in our DFT code (896 atoms): 529 s on 32 vCPUs (AMD EPYC).", "a search of a defect's sites and shapes, with the learned potential PET-MAD, 2 runs (896 atoms): 331 to 353 s each on 16 vCPUs (AMD EPYC, Intel Xeon).", "r²SCAN relaxation of the defect in the dipole's cell, with a search for lower electronic states, in our DFT code, 35 runs (896 atoms): 32 to 214 s each on one H100.", "relaxations with a learned potential, and not DFT, 9 runs (896 atoms): 8 to 16 s each on one shared H100.", "r²SCAN relaxation of the host after the guest has left, in the dipole's cell, with a search for lower electronic states, in our DFT code, 6 runs (896 atoms): 36 to 52 s each on one H100.", "HSE06 single point of the defect in the dipole's cell, with a search for lower electronic states, in our DFT code, 5 runs (896 atoms): 59 to 66 s each on one H100.", "HSE06 single point of the host alone in the dipole's cell, with a search for lower electronic states, in our DFT code (896 atoms): 61 s on one H200.", "HSE06 single point of the host after the guest has left, in the dipole's cell, with a search for lower electronic states, in our DFT code (896 atoms): 60 s on one H100.", "r²SCAN relaxation of carriers that the clean core traps, in the dipole's cell, with a search for lower electronic states, in our DFT code, 2 runs (896 atoms): 3,020 to 3,118 s each on 32 vCPUs (AMD EPYC).", "dielectric-dependent r²SCAN hybrid single point of the defect in the dipole's cell, with a search for lower electronic states, in our DFT code (896 atoms): 92 s on one H100.", "dielectric-dependent r²SCAN hybrid single point of the host alone in the dipole's cell, with a search for lower electronic states, in our DFT code (896 atoms): 83 s on one H100.", "r²SCAN relaxation of the host alone in the perfect supercell, with a search for lower electronic states, in our DFT code (896 atoms): 455 s on 32 vCPUs (AMD EPYC).", "r²SCAN relaxation of the defect in the perfect supercell, with a search for lower electronic states, in our DFT code, 10 runs (896 atoms): 30 to 214 s each on one H100.", "HSE06 single point of the defect in the perfect supercell, with a search for lower electronic states, in our DFT code, 2 runs (896 atoms): 68 to 79 s each on one H100.", "HSE06 single point of the host alone in the perfect supercell, with a search for lower electronic states, in our DFT code (896 atoms): 61 s on one H200.", "dielectric-dependent r²SCAN hybrid single point of the defect in the perfect supercell, with a search for lower electronic states, in our DFT code (896 atoms): 86 s on one H100.", "dielectric-dependent r²SCAN hybrid single point of the host alone in the perfect supercell, with a search for lower electronic states, in our DFT code (896 atoms): 88 s on one H100."]}